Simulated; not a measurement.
{"formula": "NH3SO3", "space_group": "Pbca", "property": "spin–orbit splittings at the band edges", "method": {"name": "r²SCAN with spin–orbit coupling", "program": "dft", "known_error": "In our tests on 11 semiconductors with no atom heavier than tellurium, r²SCAN's split-off energies were typically 5% under the measured ones (in Carrier and Wei, arXiv:cond-mat/0403409), while its gaps are usually too narrow, and its spin splittings have had only one test against measurement (Sakano et al., arXiv:1205.3005)."}, "notes": ["The bands, and so the gap, were made self-consistent with spin–orbit coupling, with no atom moved.", "The crystal has an inversion, which with time reversal keeps every level twofold, so no band's spins are split.", "Coordinates of k are in the reciprocal axes of the conventional cell.", "The remaining notes are on the crystal's structure and ground state.", "In a crystal of molecules, the gap in r²SCAN+rVV10 was typically 35 to 45% narrower than by G₀W₀ in our tests."], "caution": "The crystal's structure or ground state is in some doubt; see the notes after the results.", "values": {"r²SCAN_gap_without_the_coupling_eV": 6.45, "r²SCAN_gap_with_the_coupling_eV": 6.45, "valence_top_at": "near k = (0.42, 0, 0)", "conduction_bottom_at": "Γ", "valence_spin_splitting_meV": 0, "valence_spin_splitting_coefficient_α_eV_Å": 0, "conduction_spin_splitting_meV": 0, "conduction_spin_splitting_coefficient_α_eV_Å": 0}, "structure": {"cell": {"a": 7.962, "b": 9.199, "c": 7.926}, "sites": [["N", "8c", 0.2384, 0.0785, 0.0384], ["H", "8c", 0.145, 0.5724, 0.0953], ["H", "8c", 0.1948, 0.5251, 0.5142], ["H", "8c", 0.2507, 0.6334, 0.9255], ["S", "8c", 0.0905, 0.1713, 0.1677], ["O", "8c", 0.0531, 0.6794, 0.4435], ["O", "8c", 0.0713, 0.0736, 0.3092], ["O", "8c", 0.1737, 0.1929, 0.7028]], "relaxed_in": "r²SCAN+rVV10", "starting_structure": "a calculated one from the Materials Project"}, "ground_state": {"method": "r²SCAN+rVV10", "program": "dft", "energy_above_hull_meV_per_atom": 23, "magnetic_order": "none"}, "notes_on_the_results": {"notes": ["Without the coupling, neither edge is a threefold level that lies clear of the other bands, so no split-off energy is given.", "The remaining notes are on the crystal's structure and ground state.", "Learned potentials relaxed some other structures of this formula and put them higher, and DFT didn't calculate them, so one may still be lower."]}, "run_times": {"this_property": ["r²SCAN single point, 2 runs (64 atoms): 14 s (3×3×3 k-mesh) and 19 s (72 k-points) on 16 vCPUs.", "r²SCAN single point with band energies, 2 runs (64 atoms, 3×3×3 k-mesh): 13 s (bands at 19 k-points) and 16 s (bands at 42 k-points) on 16 vCPUs (AMD EPYC).", "r²SCAN+SOC single point with band energies (64 atoms, 3×3×3 k-mesh, with a search for the band edges over many further k-points): 31 s on 16 vCPUs (Intel Xeon).", "Together these used 25 vCPU-minutes."]}}